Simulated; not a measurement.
{"formula": "Y3Cu2Ga9", "space_group": "Immm", "property": "optical response and colour of a metal", "method": {"name": "r²SCAN", "program": "dft", "known_error": "In our tests on 21 metals, its reflectance near 633 nm missed the measured one by 4 percentage points in the median, but by 19 to 28 in copper, TiN and AuAl₂, and in an earlier test by 38 in VN."}, "notes": ["The spectrum is that of independent particles, without local fields or spin–orbit coupling. The free electrons' damping isn't calculated, but taken as 0.1 eV. The transitions between bands are smeared by 0.1 eV, and their lifetimes, which would smooth peaks and dips, are left out.", "A reflectance is a flat surface's at normal incidence, and the colour is that of its mirror reflection in daylight. They and ε are means over polarisations. The film is free-standing and has that mean ε, and the sunlight is AM1.5G. The sphere is far smaller than the wavelength, and a value for a range is a mean over photon energy. The dip is the lowest clear local minimum from 390 to 750 nm, and its place is only rough.", "The lowest plasmon is taken as the first energy at which ε₁ rises through zero with an ε₂ under 2, or under 5 if that zero is sharp. The strongest peak of energy loss can lie far higher. Over 8 eV ε₁ often grazes zero, so the plasmon can be many eV wide, and another zero could have counted. Its energy hasn't been tested against measurement."], "structure": {"cell": {"a": 4.148, "b": 9.889, "c": 12.143}, "sites": [["Y", "2a", 0, 0, 0], ["Y", "4i", 0, 0, 0.3199], ["Cu", "4h", 0, 0.2221, 0.5], ["Ga", "2d", 0.5, 0, 0.5], ["Ga", "8l", 0, 0.2776, 0.1301], ["Ga", "8l", 0, 0.3719, 0.3374]], "relaxed_in": "r²SCAN", "starting_structure": "a calculated one from the Materials Project"}, "values": {"unscreened_plasma_energy_of_free_electrons_eV": 4.26, "least_unscreened_plasma_energy_over_polarisations_eV": 3.61, "polarisation_of_plasmon_and_onset": "along a", "lowest_plasmon_eV": 14.49, "interband_onset_eV": null, "reflectance_percent": {"450 nm": 57, "550 nm": 61, "633 nm": 60, "650 nm": 60}, "permittivity_at_633_nm": {"ε1": 1.6, "ε2": 29}, "dip_in_reflectance": {"wavelength_nm": 440, "reflectance_percent": 57}, "interband_ε2": {"0.5 eV": 71, "0.75 eV": 41, "1 eV": 33, "1.25 eV": 34, "1.5 eV": 28, "2 eV": 29, "3 eV": 20, "5 eV": 7.9}, "colour_CIELAB": {"L*": 82, "a*": -1, "b*": 3, "C*": 3}, "sunlight_absorbed_by_an_opaque_piece_percent": 38, "daylight_through_a_10_nm_film_percent": 16, "width_of_hyperbolic_range_eV": 0.0, "absorption_of_a_small_sphere_in_water_um2_per_um3": {"400 to 700 nm": 12, "700 to 1350 nm": 4.4}, "mean_interband_ε2_from_800_to_2500_nm": 38}, "ground_state": {"method": "r²SCAN", "program": "dft", "energy_above_hull_meV_per_atom": 18, "magnetic_order": "none"}, "notes_on_the_results": {"notes": ["The free electrons' plasma energy is 4.26 eV (4.6 along a, 4.5 along b and 3.6 along c). The plasmon is given for light polarised along a, where the crystal conducts best. That polarisation's ε₁ first rises through zero at 1.06 eV, but with an ε₂ of 23 that is too damped to count as a plasmon. The lowest zero that is sharp, or has little loss, is the plasmon at 14.49 eV.", "For light polarised along a, the ε₂ of the transitions between bands is already over 1 at 0.3 eV, the lowest energy that is looked at, so no onset is given. A clear window, in which it stays under 1 just above the plasmon, is looked for only where the plasmon lies under 5 eV.", "At 633 nm, by axis, ε is 5.4 + 28i along a, −7.2 + 22i along b and 6.7 + 37i along c. Depending on the polarisation, it reflects 57% along a, 62% along b and 61% along c, a contrast of 6 points by the unrounded values.", "The absorption of a small sphere of it in water has no strong, clear peak between 0.5 and 5 eV, but rises to 63 μm² per μm³ by 5 eV. The sphere's plasmon needs ε₁ near −3.5 and a small ε₂.", "From 1.01 eV to 2.27 eV, ε₁ is negative for one polarisation and positive for another. But to count as hyperbolic it has to be larger in size than ε₂ in both, and no such range is 0.05 eV wide. Within that stretch it comes nearest at 1.72 eV, where ε is 8.3 + 25i along a, −11 + 27i along b and 12 + 29i along c."]}, "run_times": {"this_property": ["r²SCAN single point with independent-particle optics (14 atoms, 288 k-points, 144-point k-mesh for the optics, 185 bands, k·p interpolation between the k-points): 2.6 min on 4 vCPUs (AMD EPYC)."]}}